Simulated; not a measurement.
{"material": "amorphous Sn₅₆In₄₄ oxide", "family": "amorphous oxide semiconductors", "design": {"base": "Sn", "second": "In", "second_percent": 44, "third": null, "third_percent": 0, "fourth": null, "fourth_percent": 0}, "nominal_atomic_percent": {"In": 15.83, "O": 64.03, "Sn": 20.14}, "method": "One cell of this glass, which learned potentials quenched from the melt and DFT then relaxed. One cell's values scatter about the glass's. Springs kept the hot anions from pairing. So fast a quench leaves more disorder than a real glass has, and the composition may really crystallise or unmix. VASP then calculated the cells in r²SCAN+rVV10 at one k-point, without spin. A cell counts as relaxed if no force is over 0.15 eV/Å. A learned potential proposes how the ions follow a strain or a field, and directions in which it slides are pinned. That can leave one cell's modulus a fifth too high. The moduli are Voigt's averages, an upper bound. Neighbours are counted within 1.32 times the cation's usual distance to its three nearest anions, and their means are over the cations. The mean bond length averages each kind of bond's median. The formation energy is from the elements' crystals and molecules, whose runs had their own cutoff and k-meshes, with no correction. The electrons' responses are plain r²SCAN's. ε∞ is from our DFT code, by perturbation theory on a 3×3×3 mesh, with the cells as VASP had relaxed them. The ions' part of κ is VASP's, with Born charges from a finite field at one k-point. The spectrum is VASP's, of independent electrons on a 3×3×3 mesh, with the empty bands raised by HSE06's shift. Tauc's line is fitted where α is 30,000 to 200,000 per cm, and no gap is given where it ends well below the cells' lowest transitions. The index is at 633 nm, from our DFT code's ε∞, with that spectrum's dispersion.", "check_against_measurements": {"summary": "Against measurements on dense films and bulk glasses of oxides and oxynitrides, this method's mean error, and its root-mean-square error in a change, were: density 1% low and 5% (45 cases); Young's modulus 18% low and 21% (29 cases); index 1% high and 3% (34 cases); dielectric constant κ 3% low and 37% (76 cases); Tauc gap 13% low and 23% (31 cases, and 1 with no value). Over amorphous materials of all sorts, they were 1% high and 2% for 50 bond lengths, and 1% high and 13% for 53 coordination numbers. No formation energy or thermal conductivity was compared. Those cases had ε∞ from VASP's finite field at one k-point, so the index and κ with our DFT code's ε∞ haven't been compared with measurements.", "properties": {"density": {"bar": "met", "least_change_taken_as_resolved": "12%"}, "Young's modulus": {"bar": "missed, with an error in a change of 21% (23% among films), against a bar of 11% and 64% for predicting no change", "least_change_taken_as_resolved": "26%"}, "refractive index": {"bar": "missed, with an error in a change of 4.1% among films, against a bar of 3.5% and 19% for predicting no change", "least_change_taken_as_resolved": "7%"}, "dielectric constant κ": {"bar": "missed, with an error in a change of 37% (45% among films), against a bar of 15% and 90% for predicting no change", "least_change_taken_as_resolved": "57%"}, "mean bond length": {"bar": "missed, with an error in a change of 2.7% among films, against a bar of 2% and 22% for predicting no change", "least_change_taken_as_resolved": "4%"}, "mean coordination number": {"bar": "missed, with an error in a change of 13% (15% among films), against a bar of 10% and 69% for predicting no change", "least_change_taken_as_resolved": "17%"}}}, "atoms_in_the_cell": {"In": 16, "O": 64, "Sn": 20}, "density_g_per_cm3": 6.767, "youngs_modulus_gpa": 129.924, "mean_coordination": 5.944, "mean_bond_length_angstrom": 2.121, "formation_energy_ev_per_atom": -1.794, "static_dielectric_constant": 15.97, "refractive_index": 2.138, "bulk_modulus_gpa": 131.435, "shear_modulus_gpa": 48.652, "electronic_dielectric_constant": 4.332, "hse06_gap_between_levels_at_gamma_ev": 2.298, "failures": [], "structure_from_the_learned_potential": {"cubic_cell_side_angstrom": 10.9, "positions_angstrom": {"In": [[1.211, 7.583, 8.374], [3.195, 0.807, 5.267], [7.561, 8.071, 7.175], [2.734, 9.076, 2.071], [4.919, 3.684, 0.478], [1.366, 5.629, 0.671], [0.254, 2.505, 0.529], [10.687, 4.428, 8.519], [7.51, 4.071, 6.758], [4.809, 1.916, 8.032], [2.564, 3.288, 3.017], [6.526, 9.921, 10.061], [9.741, 3.985, 3.118], [4.032, 5.582, 6.095], [5.155, 9.005, 4.379], [10.37, 10.114, 10.766]], "O": [[6.35, 9.738, 7.721], [0.202, 0.967, 6.598], [0.62, 4.064, 2.048], [10.367, 10.845, 8.772], [2.0, 2.46, 4.823], [9.393, 8.427, 6.269], [4.52, 2.329, 3.731], [5.286, 7.034, 7.613], [9.769, 10.088, 3.808], [9.547, 2.763, 9.643], [1.399, 10.437, 4.592], [2.787, 7.111, 1.391], [8.189, 6.003, 6.123], [4.759, 0.129, 9.298], [6.468, 10.684, 4.132], [1.375, 3.732, 7.426], [10.698, 6.286, 7.474], [6.61, 10.804, 1.118], [6.9, 2.019, 2.539], [9.035, 3.252, 1.189], [7.851, 4.716, 3.464], [8.593, 0.16, 6.588], [9.522, 3.148, 7.075], [7.801, 7.86, 9.274], [2.832, 1.07, 7.386], [9.93, 0.8, 1.24], [4.603, 5.189, 9.99], [7.347, 2.674, 5.162], [3.302, 7.986, 3.824], [5.525, 4.693, 2.224], [8.181, 0.354, 9.992], [6.626, 8.019, 5.351], [0.906, 9.276, 6.874], [3.27, 5.122, 4.151], [1.622, 1.525, 1.971], [3.118, 4.534, 1.414], [7.27, 4.91, 8.678], [0.499, 7.697, 4.421], [10.646, 4.692, 4.929], [3.827, 9.444, 6.122], [5.038, 1.171, 6.151], [10.286, 2.067, 4.053], [0.705, 9.607, 1.889], [4.309, 1.83, 1.197], [5.202, 8.29, 9.934], [2.537, 6.973, 6.627], [10.755, 8.255, 9.873], [6.767, 2.819, 10.701], [9.811, 5.394, 10.123], [4.185, 4.013, 7.444], [2.583, 9.246, 8.793], [8.995, 8.846, 1.053], [9.01, 7.093, 3.803], [7.404, 6.031, 0.209], [7.039, 2.013, 7.721], [3.873, 10.548, 3.52], [1.488, 0.605, 10.189], [1.996, 6.041, 9.493], [3.98, 10.124, 0.927], [3.736, 2.608, 9.721], [5.897, 4.998, 5.222], [1.224, 3.798, 10.17], [5.678, 7.262, 3.05], [10.558, 6.738, 1.406]], "Sn": [[6.903, 0.83, 5.795], [0.323, 2.884, 5.818], [10.18, 8.279, 2.702], [7.145, 6.44, 4.251], [2.851, 4.293, 8.925], [4.045, 6.097, 2.591], [8.944, 1.367, 8.29], [9.192, 7.218, 10.717], [0.282, 0.507, 3.046], [6.061, 6.473, 9.485], [1.402, 0.021, 8.161], [10.265, 10.157, 5.789], [7.927, 1.454, 0.894], [10.095, 6.563, 5.592], [5.309, 0.681, 2.541], [6.184, 3.517, 3.725], [4.471, 8.984, 8.067], [8.17, 4.229, 10.438], [3.414, 0.729, 10.705], [2.13, 8.491, 5.364]]}}, "structure_relaxed_by_dft": {"cubic_cell_side_angstrom": 10.871, "positions_angstrom": {"In": [[1.233, 7.575, 8.349], [3.179, 0.79, 5.262], [7.495, 8.057, 7.11], [2.726, 9.054, 2.052], [4.913, 3.658, 0.498], [1.349, 5.63, 0.671], [0.271, 2.5, 0.53], [10.655, 4.414, 8.494], [7.488, 4.026, 6.735], [4.801, 1.958, 8.026], [2.539, 3.275, 3.011], [6.515, 9.844, 10.238], [9.728, 3.982, 3.115], [3.978, 5.546, 6.043], [5.136, 8.954, 4.317], [10.398, 10.091, 10.768]], "O": [[6.313, 9.853, 7.368], [0.25, 0.954, 6.573], [0.629, 4.066, 2.046], [10.331, 10.838, 8.784], [2.001, 2.452, 4.826], [9.345, 8.403, 6.239], [4.479, 2.316, 3.687], [5.337, 7.104, 7.567], [9.726, 10.054, 3.795], [9.518, 2.752, 9.649], [1.394, 10.4, 4.559], [2.773, 7.09, 1.374], [8.155, 5.964, 6.104], [4.834, 0.108, 9.255], [6.406, 10.652, 4.175], [1.397, 3.72, 7.409], [10.698, 6.267, 7.45], [6.644, 10.735, 1.238], [6.908, 2.014, 2.559], [9.009, 3.268, 1.201], [7.833, 4.647, 3.501], [8.62, 0.209, 6.585], [9.501, 3.125, 7.08], [7.767, 7.922, 9.234], [2.862, 1.027, 7.411], [9.905, 0.807, 1.257], [4.606, 5.193, 9.982], [7.284, 2.568, 5.214], [3.295, 7.926, 3.813], [5.52, 4.648, 2.257], [8.116, 0.347, 10.0], [6.605, 7.968, 5.267], [0.893, 9.246, 6.857], [3.224, 5.101, 4.116], [1.632, 1.513, 1.97], [3.113, 4.499, 1.387], [7.249, 4.894, 8.656], [0.487, 7.671, 4.4], [10.629, 4.675, 4.927], [3.798, 9.465, 6.06], [4.981, 1.345, 6.097], [10.264, 2.063, 4.045], [0.693, 9.579, 1.871], [4.358, 1.757, 1.162], [5.198, 8.302, 9.86], [2.551, 6.971, 6.608], [10.743, 8.242, 9.843], [6.755, 2.811, 10.691], [9.781, 5.398, 10.091], [4.187, 4.045, 7.447], [2.599, 9.25, 8.764], [8.947, 8.848, 1.038], [8.978, 7.03, 3.763], [7.377, 6.054, 0.198], [7.0, 1.993, 7.774], [3.836, 10.499, 3.451], [1.484, 0.608, 10.182], [2.006, 6.047, 9.483], [3.985, 10.005, 0.832], [3.718, 2.599, 9.712], [5.853, 4.981, 5.208], [1.215, 3.798, 10.139], [5.67, 7.229, 2.963], [10.515, 6.734, 1.396]], "Sn": [[6.8, 0.687, 5.931], [0.325, 2.873, 5.815], [10.126, 8.256, 2.697], [7.112, 6.386, 4.198], [2.847, 4.297, 8.924], [4.032, 6.06, 2.558], [8.894, 1.359, 8.311], [9.163, 7.229, 10.662], [0.274, 0.507, 3.041], [6.043, 6.468, 9.429], [1.383, 0.025, 8.142], [10.226, 10.133, 5.777], [7.919, 1.459, 0.918], [10.056, 6.537, 5.582], [5.316, 0.69, 2.585], [6.167, 3.458, 3.778], [4.492, 9.084, 8.011], [8.144, 4.236, 10.428], [3.43, 0.685, 10.649], [2.116, 8.471, 5.335]]}}, "run_times": ["melt and quench on the learned potential PET-MAD-S 1.6, 6 runs (100 to 103 atoms): 2,362 to 6,273 s each on 16 vCPUs (AMD EPYC, Intel Xeon).", "r²SCAN response to a field in our DFT code, 4 runs (100 to 103 atoms): 27 to 35 s each on one H100."]}